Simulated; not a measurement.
{"formula": "Cd(OH)2", "space_group": "Cm", "property": "spontaneous polarisation and its reversal", "method": {"name": "r²SCAN, by the Berry phase along a path from a relaxed non-polar structure, at 0 K", "program": "The DFT code, with our own scripts for that structure, the path, the branch and the barrier", "known_error": "No measurement tests this route's polarisation, but those of 22 ferroelectric phases were typically 28% from the measured ones in our tests."}, "notes": ["The polarisation by this route is the change from the reference, a non-polar structure halfway to the reversed crystal, on the one branch that the Berry phase follows over 7 points of a path from there to the crystal, which are interpolated and not relaxed. It is the charge that this route carries, and one that moves other atoms, or turns whole molecules, can give another size or the opposite sign.", "Protons move on this route. One that turns whole molecules or groups right over isn't tried, and may be far easier, with a polarisation of another size or the opposite sign.", "The components add as vectors along the cell's oblique axes, and so aren't projections.", "The reference was relaxed with its symmetry held, and is given with its own axes, origin and order of sites.", "The shifts of the crystal's sites run from the reference to the crystal, and are measured from the mean of the O atoms.", "The ideal field comes from the path's steepest slope of the energy against the polarisation, with the whole crystal turning over at once. Real crystals switch at far lower fields, by moving the walls between domains, if they don't break down first.", "References were sought only in the crystal's primitive cell. An antipolar order that needs a larger cell wasn't tried, and could lie far lower, even below the crystal.", "The remaining notes are on the crystal's structure and ground state.", "The gap of an oxide of Zn, Cd, In or tetravalent Sn in r²SCAN is often half the real one."], "caution": "Some of these results are doubtful; see the notes after them.", "structure": {"cell": {"a": 6.721, "b": 10.226, "c": 3.428, "beta": 122.06}, "sites": [["Cd", "4b", 0, 0.1529, 0], ["O", "2a", 0.1119, 0, 0.6022], ["O", "2a", 0.688, 0, 0.6288], ["O", "4b", 0.3821, 0.2194, 0.3792], ["H", "2a", 0.2813, 0, 0.7776], ["H", "2a", 0.6747, 0, 0.3335], ["H", "4b", 0.4813, 0.141, 0.4766]], "relaxed_in": "r²SCAN", "starting_structure": "a calculated one from the Materials Project"}, "values": {"spontaneous_polarisation_μC_per_cm2": null, "switching_barrier_upper_bound_meV_per_atom": 364, "polar_well_depth_upper_bound_meV_per_atom": 74.2, "ideal_switching_field_upper_bound_MV_per_cm": 349, "polarisation_by_this_route_μC_per_cm2": 63.1, "its_components_along_the_axes_μC_per_cm2": {"a": 65.0, "c": 3.6}, "quanta_between_branches_μC_per_cm2": {"a": 108, "c": 55.0}, "shifts_along_the_polarisation_Å": {"Cd": 0.73, "O1": -0.37, "O2": 0.1, "O3": 0.14, "H1": 0.67, "H2": 0.3, "H3": 0.64}, "reference_band_gap_eV": 1.78, "reference_energy_above_the_crystal_meV_per_atom": 74.2, "reference_structure": {"space_group": "C2/m", "cell": {"a": 6.141, "b": 10.315, "c": 3.897, "beta": 124.18}, "sites": [["Cd", "4g", 0, 0.1703, 0], ["O", "4h", 0, 0.2714, 0.5], ["O", "4i", 0.2385, 0, 0.0249], ["H", "4h", 0, 0.3658, 0.5], ["H", "4i", 0.2804, 0, 0.821]]}}, "ground_state": {"method": "r²SCAN", "program": "dft", "energy_above_hull_meV_per_atom": 0, "magnetic_order": "none"}, "notes_on_the_results": {"notes": ["The polarisation is given as this route's and not as the crystal's, since a path with a barrier of over 300 meV per atom doesn't show that a field could reverse the crystal.", "The path has a hump, 44% of the way from the crystal to the reference. It may be far smaller or absent on a better path, and another route could be easier. Without the hump, the barrier would be the reference's own height.", "The path has a gap at every point that was calculated.", "Another reference, in space group C2/m, lies 271 meV per atom above the crystal. Its unrelaxed path's barrier is 440 meV per atom. By that route the polarisation would be 44.9 μC/cm² along [−1 0 0.17], since other atoms end in other places, and so more or less charge is carried across the crystal.", "The search went on to far references, which take a large shear, or a shift of over 1.2 Å for some atom or 0.56 Å as a root mean square, but any that DFT was given couldn't be relaxed, or changed too far as it relaxed.", "The remaining notes are on the crystal's structure and ground state.", "The crystal's relaxation moved far from the starting structure."]}, "run_times": {"this_property": ["r²SCAN relaxation, 5 runs (10 atoms): from 7 s (105 k-points, 2 steps) to 25 s (96 k-points, 15 steps) on 4 vCPUs (AMD EPYC), summing to 84 s.", "r²SCAN relaxation, 4 runs (10 atoms): from 6 s (396 k-points, 2 steps) to 9 s (200 k-points, 5 steps) on 16 vCPUs (AMD EPYC), summing to 29 s.", "r²SCAN single point with band energies, 4 runs (10 atoms): from 6 s (90 k-points, bands at 5 k-points) to 12 s (105 k-points, bands at 198 k-points) on 4 vCPUs (AMD EPYC), summing to 37 s.", "r²SCAN single point with Berry-phase polarisation, 13 runs (10 atoms, 10×10×10 k-mesh): 9 to 16 s each on 16 vCPUs (AMD EPYC), summing to 2.7 min.", "Together these used 59 vCPU-minutes."]}}